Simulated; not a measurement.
{"formula": "MgHgSn2As4", "space_group": "I-4", "property": "lattice thermal conductivity", "of": {"temperature_K": 300}, "method": {"name": "the phonons' Boltzmann equation with three-phonon, four-phonon and isotope scattering, and wave-like tunnelling between branches, on forces from r²SCAN+rVV10", "program": "The DFT code, phono3py 4.13 and FourPhonon 1.3, with our own scripts for the force constants", "known_error": "In our test of r²SCAN near 300 K on 44 crystals that are bonded in three dimensions, it lay typically 13% above single crystals' measured values and 50% above polycrystals', and one in ten was off by a factor of 2."}, "notes": ["Mg and Hg are ordered here on sites with like surroundings, over which a real sample may mix them at random. The conductivity is the ordered model's. Scattering by disorder is left out, so the disordered alloy's may be several times lower, above all where it mixes unlike masses.", "The conductivity is a mean over directions, for the perfect lattice as it is at 0 K, whether or not that survives to this temperature.", "The force constants were fitted to the forces in 178 randomly displaced supercells, without the long-range forces of Born charges, for which the crystal's gap in r²SCAN+rVV10 is too narrow.", "The strongest bonds set the cubic forces' share, which says little of a loosely held atom.", "The carriers' medians are weighted by the heat that each mode carries, and that of the free path needn't be the product of the other two. These medians follow whichever modes still carry the heat, so more scattering can raise them.", "Branches are counted from the lowest at each wavevector.", "The phonons' mesh has 1,210 wavevectors, and a listed mode's share of the heat is that of all its equivalent wavevectors together. The modes nearest Γ also stand for the longer waves that the mesh misses, so their shares, and those of the lowest frequencies, depend on the mesh. The four-phonon rates are sampled at random, so the lifetime and share of a mode that is scattered mostly that way can be far off.", "Tunnelling between branches is in the conductivity, and is left out of the shares of the heat and of the medians.", "The grains' walls are taken to scatter every phonon. The values by axis within one grain have the bulk crystal's tunnelling.", "An element's sites are numbered in the order in which the structure lists them.", "Wavevectors q are in the reciprocal axes of the conventional cell.", "The values leave out spin–orbit coupling.", "The remaining notes are on the crystal's structure and ground state.", "The ground state's two gaps alone don't show whether spin–orbit coupling has inverted the bands."], "caution": "The crystal's structure or ground state is in some doubt; see the notes after the results.", "structure": {"cell": {"a": 6.095, "c": 11.921}, "sites": [["Mg", "2a", 0, 0, 0], ["Hg", "2c", 0, 0.5, 0.25], ["Sn", "2b", 0, 0, 0.5], ["Sn", "2d", 0, 0.5, 0.75], ["As", "8g", 0.2467, 0.2518, 0.8766]], "relaxed_in": "r²SCAN+rVV10", "starting_structure": "a calculated one from the Open Quantum Materials Database"}, "values": {"conductivity_W_per_m_K": 2.4, "conductivity_by_axis_W_per_m_K": {"a": 2.5, "b": 2.5, "c": 2.0}, "isotopically_pure_conductivity_W_per_m_K": 2.4, "conductivity_in_100_nm_grains_W_per_m_K": 1.3, "conductivity_by_axis_within_one_100_nm_grain_W_per_m_K": {"a": 1.4, "b": 1.4, "c": 1.0}, "frequency_below_which_heat_is_carried_in_100_nm_grains_cm-1": {"50%": 51, "90%": 102}, "percent_of_heat_by_the_lowest_three_branches_in_100_nm_grains": 37, "lattice_thermal_diffusivity_mm2_per_s": 1.7, "isochoric_heat_capacity_MJ_per_m3_K": 1.41, "heat_carriers": {"median_free_path_nm": 72, "median_speed_km_per_s": 1.6, "median_lifetime_ps": 45, "percent_of_heat_capacity_that_carries_half_the_heat": 0.39}, "frequency_below_which_heat_is_carried_cm-1": {"50%": 21, "90%": 86}, "percent_of_heat_by_frequency_cm-1": {"0 to 20": 47, "20 to 40": 16, "40 to 60": 16, "60 to 80": 8, "80 to 100": 6, "100 to 120": 3, "over 120": 3}, "percent_of_heat_by_branch": {"1": 30, "2": 25, "3": 8, "4": 5, "5": 6, "6": 8, "7 to 24": 18}, "modes_that_carry_the_most_heat": [{"branch": 2, "at": "q = (1/11, 0, 0)", "equivalent_wavevectors": 4, "frequency_cm-1": 12, "speed_km_per_s": 2.2, "lifetime_ps": 410, "percent_of_heat": 9.4}, {"branch": 1, "at": "q = (1/11, 0, 0)", "equivalent_wavevectors": 4, "frequency_cm-1": 11, "speed_km_per_s": 2.1, "lifetime_ps": 270, "percent_of_heat": 5.9}, {"branch": 1, "at": "q = (1/11, 0, 1/5)", "equivalent_wavevectors": 8, "frequency_cm-1": 11, "speed_km_per_s": 1.5, "lifetime_ps": 290, "percent_of_heat": 5.7}, {"branch": 3, "at": "q = (1/11, 0, 0)", "equivalent_wavevectors": 4, "frequency_cm-1": 18, "speed_km_per_s": 3.4, "lifetime_ps": 61, "percent_of_heat": 3.4}, {"branch": 2, "at": "q = (0, 0, 1/5)", "equivalent_wavevectors": 2, "frequency_cm-1": 13, "speed_km_per_s": 2.1, "lifetime_ps": 260, "percent_of_heat": 3.1}, {"branch": 1, "at": "q = (0, 0, 1/5)", "equivalent_wavevectors": 2, "frequency_cm-1": 13, "speed_km_per_s": 2.1, "lifetime_ps": 260, "percent_of_heat": 3.1}, {"branch": 1, "at": "q = (1/11, 1/11, 0)", "equivalent_wavevectors": 4, "frequency_cm-1": 11, "speed_km_per_s": 1.5, "lifetime_ps": 330, "percent_of_heat": 3.0}, {"branch": 2, "at": "q = (1/11, 0, 1/5)", "equivalent_wavevectors": 8, "frequency_cm-1": 17, "speed_km_per_s": 2.0, "lifetime_ps": 84, "percent_of_heat": 3.0}], "heat_capacity_weighted_anharmonic_linewidth_percent_of_frequency": 1.9, "cubic_forces_at_classical_thermal_displacements_percent_of_harmonic": 19, "four_phonon_percent_of_heat_carrying_phonons_scattering": 26, "tunnelling_percent_of_conductivity": 3}, "ground_state": {"method": "r²SCAN+rVV10", "program": "dft", "energy_above_hull_meV_per_atom": 13, "magnetic_order": "none"}, "notes_on_the_results": {"notes": ["The conductivity would be 40% higher without four-phonon scattering, and unchanged in the relaxation-time approximation.", "Our own correction for the longest sound waves, which phono3py's mesh samples poorly, gives 17% of the conductivity.", "Tunnelling isn't calculated again for the mean values without four-phonon scattering, with one isotope of each element and in grains, but is held at 0.07 W/(m K).", "By the fitted force constants, the lowest optical mode at Γ is 36 cm⁻¹, moving the atoms mostly perpendicular to c, with 46% of its kinetic energy on Hg, 31% on As and 17% on Sn (17% on Sn1); and the lowest mode of the waves that double the cell, at the zone-boundary point q = (0, 0, 1), is 28 cm⁻¹, moving the atoms mostly perpendicular to c, with 76% of its kinetic energy on Hg and 19% on As. Under 40 cm⁻¹ the fit can be off by tens of cm⁻¹, and can hide a weak instability.", "A separate calculation of its harmonic spectrum, by frozen waves, found no imaginary mode at its own wavevectors.", "The remaining notes are on the crystal's structure and ground state.", "In r²SCAN+rVV10, a gap as narrow as this crystal's is often half the real one, or less."]}, "run_times": {"this_property": ["Drawing of randomly displaced supercells: 2 s on 4 vCPUs (AMD EPYC).", "r²SCAN+rVV10 single point, 182 runs: from 13 s (32 atoms, 16 k-points) to 89 s (40 atoms, 60 k-points) on 16 vCPUs, summing to 85 min.", "phono3py and FourPhonon, phonon Boltzmann transport with three-phonon scattering and randomly sampled four-phonon processes, after a fit of force constants to given forces (8 atoms, 1,210 three-phonon q-points): 2.5 min on 16 vCPUs (AMD EPYC).", "Together these used 23 vCPU-hours."]}}